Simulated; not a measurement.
{"formula": "ScRu2", "space_group": "P6_3/mmc", "property": "Raman spectrum", "method": {"name": "harmonic modes at Γ, from force constants by perturbation theory in r²SCAN", "program": "The DFT code, with our own scripts for the modes and their symmetries", "known_error": "In our tests on 8 metals, half of 23 measured Raman lines were met within 2.1%, but three were 13 to 15% off."}, "notes": ["The lines' areas aren't calculated.", "The k-points can move a metal's low modes far: in our tests a denser mesh raised one by half in one metal, and made a large imaginary one real in another."], "caution": "Some of these results are doubtful; see the notes after them.", "structure": {"cell": {"a": 5.096, "c": 8.607}, "sites": [["Sc", "4f", "1/3", "2/3", 0.0682], ["Ru", "2a", 0, 0, 0], ["Ru", "6h", 0.828, 0.656, 0.25]], "relaxed_in": "r²SCAN", "starting_structure": "a calculated one from the Materials Project"}, "values": {"lines_allowed_by_symmetry": 7, "strongest_line_cm-1": null, "strongest_line_percent_of_area": null, "strongest_line_efficiency_1e-9_per_cm_per_sr": null, "total_efficiency_1e-9_per_cm_per_sr": null, "lines": [{"frequency_cm-1": 79, "symmetry": "E2g", "kinetic_energy_and_motion": "Ru 99%"}, {"frequency_cm-1": 119, "symmetry": "E2g", "kinetic_energy_and_motion": "Ru 83%, Sc 17%"}, {"frequency_cm-1": 163, "symmetry": "E1g", "kinetic_energy_and_motion": "Ru 100%"}, {"frequency_cm-1": 223, "symmetry": "E1g", "kinetic_energy_and_motion": "Sc 100%"}, {"frequency_cm-1": 241, "symmetry": "A1g", "kinetic_energy_and_motion": "Sc 90%"}, {"frequency_cm-1": 244, "symmetry": "E2g", "kinetic_energy_and_motion": "Sc 83%, Ru 17%"}, {"frequency_cm-1": 275, "symmetry": "A1g", "kinetic_energy_and_motion": "Ru 90%"}], "optical_modes_by_where_symmetry_allows_them": {"Raman": "2A1g + 2E1g + 3E2g", "infrared": "2A2u + 3E1u", "neither Raman nor infrared": "A2g + 2B1g + B1u + 3B2u + 3E2u"}}, "ground_state": {"method": "r²SCAN", "program": "dft", "energy_above_hull_meV_per_atom": 0, "magnetic_order": "none"}, "notes_on_the_results": {"notes": ["In r²SCAN the crystal has no gap, so any laser would be in resonance.", "A separate calculation of its harmonic spectrum, by frozen waves, found no imaginary mode at its own wavevectors."]}, "run_times": {"this_property": ["r²SCAN DFPT Γ-point phonons with their ground state (12 atoms, 600 k-points): 18 min on 16 vCPUs (AMD EPYC)."]}}